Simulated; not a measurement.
{"formula": "Ba2ZrO4", "space_group": "I4/mmm", "property": "Bader charges", "method": {"name": "r²SCAN, with Bader's analysis of the density", "program": "our DFT code", "known_error": "In our tests on over 100 crystals, our DFT code's and VASP's mean charges of an element differed by 0.01 e in the median, and by about 0.3 e at most, in perchlorates, where our DFT code's match a calculation with all the electrons."}, "notes": ["A Bader charge is not an oxidation state: in a salt it's usually smaller, and in an alloy it also counts how the atoms share the space.", "Our own script averages the atoms' charges, and gives any maximum of the density on a bond between two like atoms of a non-metal or metalloid to those atoms.", "The remaining notes are on the crystal's structure and ground state.", "The gap in r²SCAN is typically 20 to 30% too narrow, by our tests."], "values": {"mean_charges_e": {"Ba": 1.54, "Zr": 2.61, "O": -1.42}, "mean_basin_volumes_Å3": {"Ba": 24.2, "Zr": 9.8, "O": 15.1}}, "structure": {"cell": {"a": 4.196, "c": 13.475}, "sites": [["Ba", "4e", 0, 0, 0.3526], ["Zr", "2a", 0, 0, 0], ["O", "4c", 0, 0.5, 0], ["O", "4e", 0, 0, 0.1572]], "relaxed_in": "r²SCAN", "starting_structure": "a calculated one from the Materials Project"}, "ground_state": {"method": "r²SCAN", "program": "our DFT code", "energy_above_hull_meV_per_atom": 0, "magnetic_order": "none"}, "run_times": {"this_property": ["Our DFT code, r²SCAN single point with Bader charges (7 atoms, 400 k-points): 9 s on 4 vCPUs (AMD EPYC)."]}}